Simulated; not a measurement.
{"formula": "ZrTa3Fe8", "space_group": "R3m", "property": "plasma frequency and Fermi velocity", "method": {"name": "r²SCAN", "program": "The DFT code and BoltzTraP2 26.3.1", "known_error": "In our tests on 28 metals, its plasma frequencies missed the measured ones by 13% in the median and were mostly too high, most of all in the magnets Fe and FeSn, at 1.7 and 2.6 times the measured."}, "notes": ["BoltzTraP2 interpolated the bands from 1030 irreducible k-points. The sums over the Fermi surface are at 300 K, without spin–orbit coupling. The plasma frequency is Drude's, unscreened. All electrons are taken to have one mean free path λ, which isn't calculated. Correlations that make electrons heavier are left out.", "These are the figures of the magnetic order that is given, and can change much with that order.", "The remaining notes are on the crystal's structure and ground state.", "r²SCAN puts the magnetic metals Cr, Fe and Co too low in energy beside many of their compounds, so one that has been made can seem unstable, most of all where that element is among its competing phases.", "r²SCAN can give a metal moments that are too large, or that the real one lacks, and can choose the wrong order."], "values": {"plasma_frequency_eV": 3.22, "rms_fermi_velocity_1e5_m_per_s": 2.53, "resistivity_times_mean_free_path_1e-16_ohm_m2": 13.4, "lowest_plasma_frequency_eV": 2.84, "highest_plasma_frequency_eV": 3.4, "resistivity_times_mean_free_path_along_best_axis_1e-16_ohm_m2": 12.0, "resistivity_times_mean_free_path_along_worst_axis_1e-16_ohm_m2": 17.5, "spin_polarisation_of_current_percent": -10}, "structure": {"cell": {"a": 4.887, "c": 23.97}, "sites": [["Zr", "3a", 0, 0, 0], ["Ta", "3a", 0, 0, 0.127], ["Ta", "3a", 0, 0, 0.4986], ["Ta", "3a", 0, 0, 0.6216], ["Fe", "3a", 0, 0, 0.3116], ["Fe", "3a", 0, 0, 0.8122], ["Fe", "9b", 0.1667, 0.8333, 0.3962], ["Fe", "9b", 0.1669, 0.8331, 0.8946]], "relaxed_in": "r²SCAN", "starting_structure": "a calculated one from the Alexandria database"}, "ground_state": {"method": "r²SCAN", "program": "dft", "energy_above_hull_meV_per_atom": 18, "magnetic_order": "ferrimagnetic"}, "notes_on_the_results": {"notes": ["The plasma frequency is 3.40 eV in the ab plane and 2.84 along c, with a root mean square of 3.22.", "The resistivity times λ is 12.0 × 10⁻¹⁶ Ω m² in the ab plane and 17.5 along c, with a harmonic mean of 13.4.", "The mean plasma frequency is 2.16 eV for the majority spin and 2.39 eV for the minority spin, which add in squares. In these sums the two spins have 0.57 and 0.28 states per eV and atom, with root-mean-square velocities of 2.08 and 3.26 × 10⁵ m/s. With one relaxation time, the current's spin polarisation is 10%, in favour of the minority spin."]}, "run_times": {"this_property": ["r²SCAN single point with band energies, 10 runs (12 atoms, 784 k-points, spin-polarised): from 32 s (bands at 58 k-points) to 1.8 min (bands at 343 k-points) on 16 vCPUs (AMD EPYC), summing to 11 min.", "BoltzTraP2, band interpolation and Boltzmann transport, 4 runs (12 atoms): from 6 s (17 bands, 58 irreducible k-points) to 12 s (18 bands, 1,030 irreducible k-points) on 4 vCPUs (AMD EPYC), summing to 31 s.", "Together these used 2.9 vCPU-hours."]}}